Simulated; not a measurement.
{"material": "Sn(100) on TiO₂(101) (anatase structure)", "family": "metal films on oxides and halides", "design": {"metal": "Sn(100)", "substrate": "anatase(101)"}, "interface": "Sn(100) on TiO₂(101) (anatase structure)", "metal_structure": "β-tin", "model": "A clean film on a clean face, at 0 K. It is strained to a common cell with at least six of its atoms to a layer, and never to a smaller one or a multiple of that, even where the two lattices match, so it usually meets the face at many different sites. The work of adhesion is the work to part them, or twice the metal's surface energy if that is less. The contact angle follows from it by the Young–Dupré equation.", "method": "r²SCAN+rVV10 with PAW at 450 eV, in the DFT code. The learned potential PET-MAD searched for the face's reconstruction and the film's placing, and DFT relaxed the lowest that it found, with the ceramic's lower half held and the film's outer layers rigid. There is no dipole correction. Each material's crystal and surface energy, and an insulator's band edges, were calculated once beforehand, and aren't among this design's timed runs.", "check_against_measurements": {"summary": "The work of adhesion was compared with published wetting, mostly read at second hand (Harding 1970, Ogino 1973, Li 1992, Gladkikh 2015, and others). Nearly all is of liquid drops, whose works were divided by 0.78, the median ratio of the liquids' measured tensions to the calculated surface energies. On 46 pairs, changes were 0.73 J/m² off, against 0.84 for predicting none, but changes of substrate alone were no better than predicting none, and Fe, Co and Ni on silica came out about 1 J/m² too low. So the least change is supported only for a change of metal. A single contact angle, fitted to all pairs, does better, at 0.60. Pairs that reacted in the laboratory were left out, though some are allowed here, such as Ti on MgO. The angle was not scored, and the height and the barrier are unchecked. Three pairs that were found later, on Y₂O₃ and BaTiO₃, were missed by 0.4 to 0.6 J/m², and leave those figures nearly as they are. Only 16 of the listed crystals were compared, so the rest are unchecked, as are films of Sb, Bi and compounds.", "properties": {"work of adhesion": {"bar": "missed, with an error in a change of 0.73 J/m² where at most 0.45 was allowed, and 73% of signs right where 80% were needed", "least_change_taken_as_resolved": "0.8 J/m²"}}, "failed": {"a work of adhesion's change between two substrates": "an error in a change of 0.68 J/m², against a bar of 0.45 and 0.60 for predicting no change"}}, "warnings": ["To fit the cell, the film is strained by over 7% in one direction, far more than a thick film would hold. The work to part is that strained film's, while the metal's surface energy, which sets the contact angle and caps the work of adhesion, is the unstrained one.", "A barrier below about 1 eV may be no barrier at all, since r²SCAN's Fermi level stops near its own conduction edge, which lies up to 0.8 eV below HSE06's.", "There is no Hubbard U, and no spin unless the metal is a magnet, so electrons that pass to the oxide's cations are poorly described."], "work_of_adhesion_J_per_m2": 0.44, "work_to_part_J_per_m2": 0.44, "work_to_part_before_sides_relax_J_per_m2": 0.65, "work_to_part_by_PET_MAD_J_per_m2": 0.2, "given_back_as_sides_relax_J_per_m2": {"film": 0.07, "ceramic": 0.14}, "contact_angle_degrees": 105, "metal_surface_energy_J_per_m2": 0.59, "ceramic_surface_energy_mean_of_both_faces_J_per_m2": 0.91, "first_layer_above_highest_ceramic_atom_angstrom": 2.38, "first_layer_to_nearest_ceramic_atom": {"Sn–O": {"least_angstrom": 2.21, "mean_angstrom": 2.96, "film_atoms": 12, "film_atoms_near_the_least": 4, "near_means_within_angstrom": 0.35}, "Sn–Ti": {"least_angstrom": 3.4, "mean_angstrom": 3.71, "film_atoms": 12, "film_atoms_near_the_least": 8, "near_means_within_angstrom": 0.35}}, "in_the_top_angstrom_of_a_cell_of_the_bare_face": "2 O and 1 Ti", "area_angstrom2": 116.1, "film_principal_strains": [0.0827, -0.0347], "angle_as_laid_between_film_shortest_in_plane_bond_and_face_shortest_repeat_degrees": 16.8, "k_mesh": [3, 2, 1], "electron_barrier_with_HSE06_edges_eV": 0.19, "ceramic_HSE06_gap_on_its_mesh_eV": 3.67, "barrier_range_over_the_middle_atoms_eV": 0.3, "barrier_definition": "The bulk's HSE06 conduction edge, lined up on the electrostatic potential at the slab's middle atoms, less the slab's r²SCAN+rVV10 Fermi level. The range is the span of those atoms' line-ups. That span is between single sites of a thin, relaxed slab, and isn't the mean's error. In 173 test designs the innermost atoms alone moved the mean by at most about 0.25 eV.", "bulk_HSE06_and_r2SCAN_edges_seconds_on_16_CPUs": 140, "structure_relaxed_by_PET_MAD": {"cell_angstrom": [[-9.616, 3.543, 0.0], [-3.916, -10.629, 0.0], [0.0, 0.0, 31.629]], "elements": ["O", "O", "O", "O", "O", "O", "Ti", "Ti", "Ti", "Ti", "Ti", "Ti", "O", "O", "O", "O", "O", "O", "O", "O", "O", "O", "O", "O", "Ti", "Ti", "Ti", "Ti", "Ti", "Ti", "O", "O", "O", "O", "O", "O", "O", "O", "O", "O", "O", "O", "Ti", "Ti", "Ti", "Ti", "Ti", "Ti", "O", "O", "O", "O", "O", "O", "O", "O", "O", "O", "O", "O", "Ti", "Ti", "Ti", "Ti", "Ti", "Ti", "O", "O", "O", "O", "O", "O", "O", "O", "O", "O", "O", "O", "Ti", "Ti", "Ti", "Ti", "Ti", "Ti", "O", "O", "O", "O", "O", "O", "O", "O", "O", "O", "O", "O", "Ti", "Ti", "Ti", "Ti", "Ti", "Ti", "O", "O", "O", "O", "O", "O", "Sn", "Sn", "Sn", "Sn", "Sn", "Sn", "Sn", "Sn", "Sn", "Sn", "Sn", "Sn", "Sn", "Sn", "Sn", "Sn", "Sn", "Sn", "Sn", "Sn", "Sn", "Sn", "Sn", "Sn", "Sn", "Sn", "Sn", "Sn", "Sn", "Sn", "Sn", "Sn", "Sn", "Sn", "Sn", "Sn", "Sn", "Sn", "Sn", "Sn", "Sn", "Sn", "Sn", "Sn", "Sn", "Sn", "Sn", "Sn"], "positions_angstrom": [[-2.607, -5.076, 5.5], [-8.068, -5.076, 5.5], [-1.302, -1.533, 5.5], [-6.762, -1.533, 5.5], [-3.912, -8.618, 5.5], [-5.457, 2.01, 5.5], [-4.117, -4.518, 6.312], [-9.578, -4.518, 6.312], [-2.812, -0.976, 6.312], [-8.272, -0.976, 6.312], [-5.422, -8.061, 6.312], [-10.883, -8.061, 6.312], [-5.259, -6.11, 6.119], [-10.72, -6.11, 6.119], [-3.954, -2.567, 6.119], [-9.415, -2.567, 6.119], [-6.564, -9.653, 6.119], [-8.109, 0.976, 6.119], [-5.957, -3.84, 6.902], [-11.418, -3.84, 6.902], [-4.652, -0.298, 6.902], [-10.113, -0.298, 6.902], [-7.262, -7.383, 6.902], [-12.723, -7.383, 6.902], [-6.956, -5.484, 6.95], [-12.417, -5.484, 6.95], [-5.651, -1.941, 6.95], [-11.112, -1.941, 6.95], [-8.262, -9.027, 6.95], [-9.806, 1.602, 6.95], [-3.273, -4.829, 7.853], [-8.734, -4.829, 7.853], [-1.968, -1.286, 7.853], [-7.429, -1.286, 7.853], [-4.579, -8.372, 7.853], [-10.04, -8.372, 7.853], [-6.627, -5.606, 8.957], [-12.087, -5.606, 8.957], [-5.321, -2.063, 8.957], [-10.782, -2.063, 8.957], [-4.016, 1.48, 8.957], [-9.477, 1.48, 8.957], [-2.85, -4.986, 9.723], [-8.311, -4.986, 9.723], [-1.545, -1.443, 9.723], [-7.006, -1.443, 9.723], [-4.156, -8.528, 9.723], [-5.701, 2.1, 9.723], [-3.851, -6.629, 9.87], [-9.312, -6.629, 9.87], [-2.546, -3.086, 9.87], [-8.007, -3.086, 9.87], [-1.241, 0.457, 9.87], [-6.702, 0.457, 9.87], [-4.601, -4.34, 10.412], [-10.057, -4.337, 10.417], [-3.298, -0.798, 10.427], [-8.755, -0.802, 10.419], [-5.907, -7.88, 10.428], [-7.452, 2.747, 10.411], [-5.628, -5.973, 10.483], [-11.097, -5.971, 10.482], [-4.323, -2.431, 10.483], [-9.79, -2.428, 10.489], [-3.015, 1.111, 10.481], [-8.486, 1.116, 10.482], [-7.274, -5.363, 11.364], [-12.736, -5.355, 11.34], [-5.972, -1.827, 11.364], [-11.433, -1.824, 11.369], [-8.587, -8.907, 11.351], [-10.134, 1.71, 11.34], [-5.162, -6.114, 12.453], [-10.632, -6.138, 12.422], [-3.876, -2.624, 12.45], [-9.332, -2.596, 12.459], [-6.489, -9.678, 12.446], [-8.022, 0.948, 12.422], [-6.941, -5.509, 13.302], [-12.384, -5.505, 13.319], [-5.622, -1.934, 13.304], [-11.08, -1.954, 13.324], [-8.257, -9.03, 13.28], [-9.768, 1.596, 13.319], [-6.585, -3.606, 13.441], [-12.068, -3.589, 13.415], [-5.304, -0.051, 13.389], [-10.768, -0.062, 13.414], [-7.916, -7.143, 13.389], [-13.403, -7.13, 13.361], [-3.162, -4.867, 14.171], [-8.623, -4.872, 14.132], [-1.866, -1.317, 14.137], [-7.314, -1.32, 14.13], [-4.478, -8.407, 14.137], [-6.011, 2.218, 14.155], [-4.278, -6.472, 13.95], [-9.773, -6.46, 13.944], [-2.967, -2.921, 13.946], [-8.413, -2.932, 13.944], [-1.671, 0.621, 13.944], [-7.159, 0.634, 13.944], [-5.839, -5.982, 14.867], [-11.307, -5.927, 14.785], [-4.469, -2.28, 14.863], [-9.934, -2.368, 14.889], [-7.156, -9.431, 14.833], [-8.675, 1.221, 14.784], [-14.272, -6.76, 17.372], [-16.959, -11.844, 17.434], [-11.385, -7.826, 17.639], [-13.761, -12.982, 17.134], [-17.089, -5.755, 17.007], [-20.355, -10.536, 17.37], [-14.551, -9.796, 17.367], [-12.487, -4.296, 17.363], [-11.401, -10.791, 17.407], [-9.486, -5.545, 17.415], [-17.968, -8.775, 17.045], [-15.89, -2.833, 17.038], [-17.346, -8.602, 20.285], [-15.412, -3.343, 20.281], [-14.151, -9.906, 20.282], [-12.147, -4.416, 20.28], [-10.85, -11.009, 20.285], [-8.902, -5.722, 20.29], [-15.282, -6.377, 20.176], [-17.351, -11.648, 20.322], [-12.257, -7.485, 20.401], [-13.966, -12.899, 20.357], [-18.394, -5.228, 20.226], [-20.528, -10.478, 20.27], [-14.604, -6.621, 23.195], [-16.562, -11.936, 23.195], [-11.399, -7.802, 23.195], [-13.357, -13.117, 23.195], [-17.81, -5.44, 23.195], [-19.768, -10.755, 23.195], [-14.782, -9.574, 23.195], [-12.824, -4.26, 23.195], [-11.577, -10.755, 23.195], [-9.619, -5.44, 23.195], [-17.988, -8.393, 23.195], [-16.03, -3.078, 23.195], [-17.186, -8.688, 26.129], [-15.228, -3.374, 26.129], [-13.981, -9.869, 26.129], [-12.023, -4.555, 26.129], [-10.775, -11.05, 26.129], [-8.817, -5.736, 26.129], [-15.406, -6.326, 26.129], [-17.364, -11.64, 26.129], [-12.2, -7.507, 26.129], [-14.158, -12.822, 26.129], [-18.611, -5.145, 26.129], [-20.569, -10.46, 26.129]]}, "structure_relaxed_by_DFT": {"cell_angstrom": [[-9.616, 3.543, 0.0], [-3.916, -10.629, 0.0], [0.0, 0.0, 31.629]], "elements": ["O", "O", "O", "O", "O", "O", "Ti", "Ti", "Ti", "Ti", "Ti", "Ti", "O", "O", "O", "O", "O", "O", "O", "O", "O", "O", "O", "O", "Ti", "Ti", "Ti", "Ti", "Ti", "Ti", "O", "O", "O", "O", "O", "O", "O", "O", "O", "O", "O", "O", "Ti", "Ti", "Ti", "Ti", "Ti", "Ti", "O", "O", "O", "O", "O", "O", "O", "O", "O", "O", "O", "O", "Ti", "Ti", "Ti", "Ti", "Ti", "Ti", "O", "O", "O", "O", "O", "O", "O", "O", "O", "O", "O", "O", "Ti", "Ti", "Ti", "Ti", "Ti", "Ti", "O", "O", "O", "O", "O", "O", "O", "O", "O", "O", "O", "O", "Ti", "Ti", "Ti", "Ti", "Ti", "Ti", "O", "O", "O", "O", "O", "O", "Sn", "Sn", "Sn", "Sn", "Sn", "Sn", "Sn", "Sn", "Sn", "Sn", "Sn", "Sn", "Sn", "Sn", "Sn", "Sn", "Sn", "Sn", "Sn", "Sn", "Sn", "Sn", "Sn", "Sn", "Sn", "Sn", "Sn", "Sn", "Sn", "Sn", "Sn", "Sn", "Sn", "Sn", "Sn", "Sn", "Sn", "Sn", "Sn", "Sn", "Sn", "Sn", "Sn", "Sn", "Sn", "Sn", "Sn", "Sn"], "positions_angstrom": [[-2.607, -5.076, 5.5], [-8.068, -5.076, 5.5], [-1.302, -1.533, 5.5], [-6.762, -1.533, 5.5], [-3.912, -8.618, 5.5], [-5.457, 2.01, 5.5], [-4.117, -4.518, 6.312], [-9.578, -4.518, 6.312], [-2.812, -0.976, 6.312], [-8.272, -0.976, 6.312], [-5.422, -8.061, 6.312], [-10.883, -8.061, 6.312], [-5.259, -6.11, 6.119], [-10.72, -6.11, 6.119], [-3.954, -2.567, 6.119], [-9.415, -2.567, 6.119], [-6.564, -9.653, 6.119], [-8.109, 0.976, 6.119], [-5.957, -3.84, 6.902], [-11.418, -3.84, 6.902], [-4.652, -0.298, 6.902], [-10.113, -0.298, 6.902], [-7.262, -7.383, 6.902], [-12.723, -7.383, 6.902], [-6.956, -5.484, 6.95], [-12.417, -5.484, 6.95], [-5.651, -1.941, 6.95], [-11.112, -1.941, 6.95], [-8.262, -9.027, 6.95], [-9.806, 1.602, 6.95], [-3.273, -4.829, 7.853], [-8.734, -4.829, 7.853], [-1.968, -1.286, 7.853], [-7.429, -1.286, 7.853], [-4.579, -8.372, 7.853], [-10.04, -8.372, 7.853], [-6.627, -5.606, 8.957], [-12.087, -5.606, 8.957], [-5.321, -2.063, 8.957], [-10.782, -2.063, 8.957], [-4.016, 1.48, 8.957], [-9.477, 1.48, 8.957], [-2.85, -4.986, 9.723], [-8.311, -4.986, 9.723], [-1.545, -1.443, 9.723], [-7.006, -1.443, 9.723], [-4.156, -8.528, 9.723], [-5.701, 2.1, 9.723], [-3.851, -6.629, 9.87], [-9.312, -6.629, 9.87], [-2.546, -3.086, 9.87], [-8.007, -3.086, 9.87], [-1.241, 0.457, 9.87], [-6.702, 0.457, 9.87], [-4.604, -4.34, 10.405], [-10.06, -4.337, 10.415], [-3.299, -0.797, 10.421], [-8.758, -0.801, 10.417], [-5.908, -7.881, 10.422], [-7.455, 2.747, 10.411], [-5.626, -5.973, 10.494], [-11.091, -5.974, 10.497], [-4.322, -2.432, 10.494], [-9.784, -2.431, 10.5], [-3.012, 1.11, 10.498], [-8.479, 1.113, 10.498], [-7.282, -5.361, 11.353], [-12.743, -5.353, 11.335], [-5.978, -1.823, 11.352], [-11.442, -1.819, 11.36], [-8.598, -8.902, 11.342], [-10.14, 1.716, 11.334], [-5.176, -6.112, 12.443], [-10.644, -6.137, 12.43], [-3.888, -2.617, 12.44], [-9.348, -2.593, 12.453], [-6.508, -9.672, 12.448], [-8.033, 0.952, 12.432], [-6.948, -5.508, 13.292], [-12.397, -5.495, 13.3], [-5.627, -1.925, 13.294], [-11.086, -1.947, 13.301], [-8.273, -9.021, 13.269], [-9.783, 1.602, 13.297], [-6.601, -3.601, 13.438], [-12.084, -3.584, 13.415], [-5.332, -0.039, 13.392], [-10.784, -0.055, 13.412], [-7.944, -7.133, 13.393], [-13.427, -7.12, 13.367], [-3.179, -4.861, 14.15], [-8.641, -4.861, 14.107], [-1.886, -1.312, 14.11], [-7.337, -1.317, 14.101], [-4.497, -8.4, 14.11], [-6.033, 2.227, 14.156], [-4.293, -6.467, 13.946], [-9.79, -6.454, 13.97], [-2.987, -2.915, 13.945], [-8.419, -2.93, 13.942], [-1.686, 0.625, 13.958], [-7.177, 0.64, 13.974], [-5.85, -5.982, 14.838], [-11.334, -5.91, 14.78], [-4.484, -2.271, 14.832], [-9.948, -2.359, 14.864], [-7.182, -9.419, 14.817], [-8.709, 1.231, 14.779], [-14.318, -6.738, 17.308], [-17.044, -11.806, 17.324], [-11.478, -7.798, 17.64], [-13.791, -12.963, 17.123], [-17.115, -5.733, 17.002], [-20.398, -10.531, 17.226], [-14.505, -9.804, 17.238], [-12.464, -4.302, 17.248], [-11.356, -10.761, 17.275], [-9.487, -5.596, 17.306], [-17.983, -8.731, 17.114], [-15.894, -2.856, 17.098], [-17.443, -8.6, 20.145], [-15.469, -3.29, 20.145], [-14.365, -9.896, 20.152], [-12.294, -4.297, 20.156], [-10.944, -10.975, 20.15], [-8.977, -5.701, 20.168], [-15.287, -6.381, 20.112], [-17.123, -11.726, 20.22], [-12.341, -7.46, 20.367], [-13.872, -12.933, 20.264], [-18.36, -5.247, 20.112], [-20.429, -10.518, 20.132], [-14.596, -6.631, 23.126], [-16.554, -11.946, 23.126], [-11.391, -7.812, 23.126], [-13.349, -13.127, 23.126], [-17.802, -5.45, 23.126], [-19.76, -10.765, 23.126], [-14.774, -9.584, 23.126], [-12.816, -4.27, 23.126], [-11.568, -10.765, 23.126], [-9.611, -5.45, 23.126], [-17.979, -8.403, 23.126], [-16.022, -3.088, 23.126], [-17.178, -8.698, 26.059], [-15.22, -3.384, 26.059], [-13.973, -9.879, 26.059], [-12.015, -4.565, 26.059], [-10.767, -11.06, 26.059], [-8.809, -5.746, 26.059], [-15.398, -6.336, 26.059], [-17.356, -11.65, 26.059], [-12.192, -7.517, 26.059], [-14.15, -12.832, 26.059], [-18.603, -5.155, 26.059], [-20.561, -10.47, 26.059]]}, "run_times": ["search of a film's placings with PET-MAD (156 atoms): 131 s on 16 vCPUs (AMD EPYC).", "r²SCAN+rVV10 relaxation of a slab, 5 runs (48 to 156 atoms): 44 to 669 s each on 16 vCPUs (AMD EPYC).", "r²SCAN+rVV10 levels of a slab (156 atoms): 125 s on 16 vCPUs (AMD EPYC)."]}